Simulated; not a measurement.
{"material": "amorphous Zr₅₁Ti₃₉Hf₁₀ oxide", "family": "optical oxide films and glasses", "design": {"base": "Zr", "second": "Ti", "second_percent": 39, "third": "Hf", "third_percent": 10, "fourth": null, "fourth_percent": 0}, "nominal_atomic_percent": {"Hf": 3.33, "O": 66.67, "Ti": 13.0, "Zr": 17.0}, "method": "One cell of this glass, which learned potentials quenched from the melt and DFT then relaxed. One cell's values scatter about the glass's. Springs kept the hot anions from pairing. So fast a quench leaves more disorder than a real glass has, and the composition may really crystallise or unmix. VASP then calculated the cells in r²SCAN+rVV10 at one k-point, without spin. A cell counts as relaxed if no force is over 0.15 eV/Å. A learned potential proposes how the ions follow a strain or a field, and directions in which it slides are pinned. That can leave one cell's modulus a fifth too high. The moduli are Voigt's averages, an upper bound. Neighbours are counted within 1.32 times the cation's usual distance to its three nearest anions, and their means are over the cations. The mean bond length averages each kind of bond's median. The formation energy is from the elements' crystals and molecules, whose runs had their own cutoff and k-meshes, with no correction. The electrons' responses are plain r²SCAN's. The spectrum is of independent electrons on a finer mesh, with the empty bands raised by HSE06's shift. Tauc's line is fitted where α is 30,000 to 200,000 per cm, and no gap is given where it ends well below the cells' lowest transitions. The index is at 633 nm, from ε∞ in a finite field, with that spectrum's dispersion.", "check_against_measurements": {"summary": "Against measurements on dense films and bulk glasses of oxides and oxynitrides, this method's mean error, and its root-mean-square error in a change, were: density 1% low and 5% (45 cases); Young's modulus 18% low and 21% (29 cases); index 1% high and 3% (34 cases); dielectric constant κ 3% low and 37% (76 cases); Tauc gap 13% low and 23% (31 cases, and 1 with no value). Over amorphous materials of all sorts, they were 1% high and 2% for 50 bond lengths, and 1% high and 13% for 53 coordination numbers. No formation energy or thermal conductivity was compared.", "properties": {"density": {"bar": "met", "least_change_taken_as_resolved": "12%"}, "Young's modulus": {"bar": "missed, with an error in a change of 21% (23% among films), against a bar of 11% and 64% for predicting no change", "least_change_taken_as_resolved": "26%"}, "refractive index": {"bar": "missed, with an error in a change of 4.1% among films, against a bar of 3.5% and 19% for predicting no change", "least_change_taken_as_resolved": "7%"}, "dielectric constant κ": {"bar": "missed, with an error in a change of 37% (45% among films), against a bar of 15% and 90% for predicting no change", "least_change_taken_as_resolved": "57%"}, "Tauc gap": {"bar": "missed, with an error in a change of 23%, against a bar of 9% and 39% for predicting no change", "least_change_taken_as_resolved": "26%"}, "mean bond length": {"bar": "missed, with an error in a change of 2.7% among films, against a bar of 2% and 22% for predicting no change", "least_change_taken_as_resolved": "4%"}, "mean coordination number": {"bar": "missed, with an error in a change of 13% (15% among films), against a bar of 10% and 69% for predicting no change", "least_change_taken_as_resolved": "17%"}}}, "known_limit": "In the comparison with measurements, five of nine films with much La or Zr had a calculated κ of 1.6 to 1.8 times the measured one, though two of LaLuO₃ had a third too little. So a rise in κ that comes from adding either may not be real.", "atoms_in_the_cell": {"Hf": 3, "O": 66, "Ti": 13, "Zr": 17}, "density_g_per_cm3": 5.319, "mean_coordination": 6.091, "mean_bond_length_angstrom": 2.06, "formation_energy_ev_per_atom": -3.54, "static_dielectric_constant": 27.14, "refractive_index": 2.272, "tauc_gap_ev": 4.39, "electronic_dielectric_constant": 4.937, "hse06_gap_between_levels_at_gamma_ev": 4.429, "failures": ["It gave no elastic constants. They came out unstable, which this method's noise can cause."], "structure_from_the_learned_potential": {"cubic_cell_side_angstrom": 10.563, "positions_angstrom": {"Hf": [[7.789, 9.984, 4.074], [7.264, 0.816, 7.468], [8.254, 3.38, 2.637]], "O": [[3.128, 6.703, 1.487], [3.912, 0.469, 6.747], [3.664, 9.164, 1.837], [0.501, 9.454, 0.128], [0.744, 8.254, 5.559], [3.501, 3.928, 1.037], [1.365, 4.605, 1.695], [0.234, 3.617, 6.24], [9.316, 6.277, 5.636], [6.636, 0.277, 5.594], [8.067, 8.799, 10.351], [4.803, 2.933, 9.483], [8.164, 1.59, 3.741], [5.735, 9.53, 3.55], [8.744, 9.378, 2.306], [10.024, 6.9, 0.923], [5.881, 2.402, 7.057], [9.626, 10.294, 5.071], [5.969, 10.39, 0.967], [1.437, 6.604, 9.968], [7.802, 4.188, 4.629], [4.84, 1.463, 4.302], [2.059, 3.768, 9.59], [8.053, 8.269, 4.999], [6.104, 10.535, 8.959], [1.217, 1.157, 5.468], [8.845, 10.124, 7.658], [6.357, 6.076, 5.655], [10.008, 4.562, 9.001], [9.741, 3.68, 1.215], [7.636, 2.103, 9.016], [1.437, 10.484, 7.972], [8.502, 5.526, 2.61], [8.366, 2.105, 6.302], [3.459, 0.765, 9.702], [6.835, 7.155, 3.144], [0.398, 6.341, 3.549], [3.026, 8.666, 9.578], [6.29, 5.17, 8.364], [10.485, 8.238, 8.37], [2.742, 3.101, 7.179], [7.542, 2.505, 0.902], [3.35, 8.596, 7.075], [4.202, 7.621, 4.619], [0.043, 2.072, 8.615], [1.275, 5.798, 7.394], [9.621, 0.865, 0.175], [8.287, 7.126, 7.781], [3.081, 10.304, 4.235], [2.472, 2.669, 3.559], [0.985, 9.164, 2.497], [10.253, 3.521, 3.649], [3.938, 5.749, 9.578], [6.241, 3.173, 3.065], [4.695, 3.813, 5.476], [4.133, 5.919, 7.029], [2.517, 5.321, 4.855], [6.066, 8.592, 6.708], [0.149, 1.016, 2.954], [5.959, 7.622, 0.863], [7.9, 6.154, 10.309], [1.714, 1.784, 0.986], [5.773, 7.619, 8.997], [5.964, 4.856, 0.909], [4.618, 1.946, 1.368], [4.713, 5.486, 3.24]], "Ti": [[0.929, 3.601, 8.023], [3.127, 10.166, 8.276], [4.199, 5.678, 5.116], [7.802, 6.087, 4.549], [5.975, 5.965, 9.968], [6.352, 9.08, 10.158], [1.143, 2.796, 2.418], [2.551, 5.334, 0.309], [10.385, 5.524, 2.151], [10.224, 10.331, 1.634], [6.527, 6.975, 7.329], [4.981, 4.039, 2.12], [3.085, 2.384, 10.469]], "Zr": [[6.496, 2.559, 5.088], [2.103, 8.352, 0.801], [4.687, 9.464, 5.59], [10.346, 10.355, 9.018], [4.825, 7.523, 2.682], [1.102, 9.857, 4.41], [4.656, 3.904, 7.711], [9.928, 1.988, 5.081], [9.504, 8.396, 6.436], [0.62, 5.482, 5.446], [3.133, 1.96, 5.417], [4.503, 0.31, 2.579], [9.742, 6.587, 9.337], [2.793, 6.985, 8.214], [6.076, 1.59, 10.402], [7.996, 7.373, 1.472], [9.209, 2.82, 10.041]]}}, "structure_relaxed_by_dft": {"cubic_cell_side_angstrom": 10.553, "positions_angstrom": {"Hf": [[7.783, 9.979, 4.059], [7.244, 0.788, 7.454], [8.237, 3.388, 2.635]], "O": [[3.129, 6.688, 1.482], [3.91, 0.47, 6.742], [3.643, 9.156, 1.832], [0.51, 9.474, 0.124], [0.75, 8.227, 5.563], [3.489, 3.925, 1.038], [1.352, 4.594, 1.678], [0.24, 3.597, 6.237], [9.303, 6.261, 5.63], [6.633, 0.273, 5.571], [8.057, 8.81, 10.322], [4.801, 2.948, 9.483], [8.155, 1.583, 3.733], [5.741, 9.512, 3.534], [8.73, 9.37, 2.292], [10.019, 6.924, 0.918], [5.875, 2.385, 7.055], [9.623, 10.267, 5.057], [5.962, 10.389, 0.971], [1.424, 6.595, 9.966], [7.778, 4.186, 4.614], [4.831, 1.444, 4.308], [2.065, 3.761, 9.58], [8.044, 8.251, 4.976], [6.077, 10.521, 8.946], [1.22, 1.139, 5.46], [8.844, 10.106, 7.641], [6.351, 6.085, 5.662], [9.992, 4.55, 9.007], [9.731, 3.677, 1.226], [7.629, 2.066, 8.997], [1.455, 10.484, 7.974], [8.509, 5.53, 2.612], [8.358, 2.082, 6.294], [3.504, 0.765, 9.694], [6.82, 7.131, 3.131], [0.414, 6.334, 3.538], [3.021, 8.65, 9.572], [6.279, 5.165, 8.362], [10.494, 8.234, 8.358], [2.742, 3.099, 7.173], [7.523, 2.533, 0.888], [3.356, 8.592, 7.064], [4.217, 7.603, 4.619], [0.049, 2.071, 8.619], [1.253, 5.773, 7.401], [9.596, 0.869, 0.177], [8.282, 7.123, 7.781], [3.086, 10.267, 4.23], [2.47, 2.663, 3.554], [0.973, 9.156, 2.496], [10.245, 3.52, 3.65], [3.931, 5.757, 9.569], [6.226, 3.158, 3.056], [4.706, 3.818, 5.477], [4.12, 5.926, 7.025], [2.518, 5.292, 4.875], [6.081, 8.614, 6.718], [0.143, 1.028, 2.942], [5.949, 7.622, 0.862], [7.893, 6.158, 10.308], [1.707, 1.779, 0.977], [5.773, 7.613, 8.995], [5.941, 4.863, 0.923], [4.598, 1.946, 1.369], [4.705, 5.476, 3.243]], "Ti": [[0.928, 3.601, 8.014], [3.141, 10.154, 8.278], [4.202, 5.674, 5.116], [7.788, 6.09, 4.538], [5.982, 5.965, 9.974], [6.336, 9.083, 10.148], [1.135, 2.792, 2.418], [2.56, 5.32, 0.285], [10.382, 5.527, 2.134], [10.209, 10.336, 1.622], [6.521, 6.982, 7.33], [4.961, 4.025, 2.13], [3.082, 2.376, 10.464]], "Zr": [[6.493, 2.548, 5.084], [2.078, 8.333, 0.815], [4.692, 9.463, 5.578], [10.336, 10.363, 9.004], [4.807, 7.509, 2.665], [1.108, 9.828, 4.41], [4.668, 3.904, 7.701], [9.92, 1.976, 5.079], [9.489, 8.388, 6.427], [0.614, 5.471, 5.434], [3.125, 1.961, 5.425], [4.499, 0.302, 2.577], [9.754, 6.579, 9.322], [2.774, 6.991, 8.2], [6.061, 1.595, 10.385], [7.996, 7.389, 1.472], [9.178, 2.826, 10.033]]}}, "run_times": ["melt and quench on the learned potential PET-MAD-S 1.6 (with VASP's single points, to correct its pressure), 6 runs (99 to 102 atoms): 6,237 to 7,175 s each on 4 vCPUs (AMD EPYC).", "r²SCAN+rVV10 relaxation in VASP, 6 runs (99 to 102 atoms): 352 to 583 s each on 16 vCPUs (AMD EPYC, Intel Xeon).", "r²SCAN response to a field in VASP, 4 runs (99 to 102 atoms): 1,768 to 2,610 s each on 16 vCPUs (AMD EPYC).", "r²SCAN+rVV10 force constants in VASP, 4 runs (99 to 102 atoms): 635 to 1,057 s each on 16 vCPUs (AMD EPYC).", "r²SCAN+rVV10 elastic constants in VASP, 5 runs (99 to 102 atoms): 960 to 1,987 s each on 16 vCPUs (AMD EPYC, Intel Xeon).", "HSE06 levels in VASP, 4 runs (99 to 102 atoms): 310 to 418 s each on 16 vCPUs (AMD EPYC).", "r²SCAN optical spectrum in VASP, 4 runs (99 to 102 atoms): 630 to 1,137 s each on 16 vCPUs (AMD EPYC).", "r²SCAN+rVV10 elastic constants in VASP, with no result: 1,290 s on 16 vCPUs (AMD EPYC)."]}